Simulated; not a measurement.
{"film": "amorphous In–Ga–Zn oxide (In:Ga:Zn = 2:2:1)", "defect": "one added H", "method": "Plane-wave PAW DFT in VASP 6.6.1, with the potentials In_d, Ga_d_GW, Zn, O and H, at 450 eV, in a periodic amorphous cell of about 72 metal atoms, made self-consistent at the one k-point (¼, ¼, ¼). Each run begins with a rough one in PBEsol, which in a charged cell gives a BRMIX warning, as it starts from neutral atoms. Every run is a single point at a structure that r²SCAN relaxed in our DFT code, in a cell that a learned potential had quenched. A defect's structure is a minimum from a search about one site. It needn't be the lowest there, nor its charge the stable one. The cell has one defect for about 100 O, and a uniform background cancels any charge. Its O are matched to the perfect film's by the least movement, which also names any vacant site, and a distance from the defect is from the nearest of that site and its H. r²SCAN and LAK are meta-GGAs, and HSE06 is a screened hybrid. A shift is a core electron's binding energy, as XPS sees it, less its element's mean in the perfect cell. An initial-state shift has no hole, and is that of the depth of r²SCAN's 1s level, for the metals too. A shift with the hole comes from the cost in total energy of taking an electron from one atom's O 1s, In 3d, Ga 2p or Zn 2p shell and out of the cell, while the valence electrons relax, without spin, and the atoms and the other core electrons are held. That cost less the 1s level's depth is set against its mean over eight O, or two atoms of that metal, drawn at random from the perfect cell, and the difference is added to the initial-state shift. A defect's cell is aligned with the perfect one on the levels of the half of the atoms that lie furthest from the defect. The atoms described are any hydroxyl's O, the nearest metal to any H on metal and, where electrons are trapped, the nearby metal or pair of metals whose spheres gain most s electrons in r²SCAN. Beside an H, those must also match the metals that hold the electrons in our DFT code. If that leaves no O or no metal, the most changed one is added, which is that within 4 Å whose 1s level the defect moves most, up or down. In, Ga and Zn count as bonded to O within 2.65, 2.35 and 2.5 Å, and to H within 2.45, 2.2 and 2.25, and H to O within 1.3.", "film's_making": "The film is modelled by 8 cubic, periodic and stoichiometric cells of 168 atoms, with no surface and no hydrogen of their own. A learned potential cooled each from a melt, at 10 K/ps from 1,900 to 700 K, at no pressure. r²SCAN relaxed the cells to zero pressure, though a cube keeps a shear stress of about 1 GPa, and aged them: it put a vacancy (neutral, and +2) or a proton at each O, or a hydride beside each metal atom, relaxed, undid that and relaxed again, and kept any form that was over 0.04 eV lower with no O–O or metal–metal bond. A wider search can still find lower ones. A sputtered or ALD film isn't made so, and its structure may differ.", "known_errors": "An initial-state shift can have the wrong sign beside a defect: in our first 450 or so defects, r²SCAN's hole added 0.4 to 1.0 eV at a hydroxyl, and took 0.3 to 1.0 eV from a metal with trapped electrons, 0.2 ± 0.1 from a hydride's metal and 0.1 ± 0.2 from an O beside a vacancy. Beside a charged defect that was alone, with no free carriers, the shifts would be roughly 0.2 eV higher for each positive charge and lower for each negative one, which can be 100% of them, and that isn't added. The few drawn atoms leave the zero of the shifts with a hole unsure by about 0.04 eV, or 8% of a shift of 0.5 eV. In five defects' cells, a cutoff of 600 eV or four k-points moved r²SCAN's shifts by at most 0.01 eV, or 2% of their mean size. Between gases, such shifts were within about 5% of those of PySCF with all electrons, though each metal had only two or three gases. No larger cell was tried, and no second code has repeated a film.", "lab_check": "Against hydroxyls' measured O 1s shifts in eight crystalline hydroxides and oxyhydroxides, r²SCAN's were 14% (0.16 eV) off on average, mostly too small, which passes our bar of 25%. LAK's and HSE06's were 12% off. In amorphous InGaZnO₄, ZnGa₂O₄ and ZnAl₂O₄, seven separations of O 1s from a metal's line, less the same in that metal's own oxide, were 92% (0.23 eV) off in r²SCAN, which misses that bar, though the sources themselves scatter by 0.1 to 0.3 eV. The shifts of metal–metal bonds in GaSe and InSe had the right sign and were 33% too small, but are too few for a test. No shift at a vacancy or a hydride was checked.", "series": "XPS shifts: added H atoms in amorphous In–Ga–Zn oxide (In:Ga:Zn = 2:2:1)", "cell": {"name": "cell 3, site 80", "atoms_with_no_defect": "In28 Ga28 Zn14 O98", "side_Å": 12.84, "film's_density_g/cm³": 5.88}, "charge": "−1", "hydrogen_is": "a hydroxyl", "atoms_within_4_Å_of_the_defect_or_described_below,_by_their_numbers_in_this_cell,_xyz_in_Å": "H 168: 0.00 0.00 0.00; O 157: 0.52 -0.18 -0.82; O 138: -1.24 0.50 1.41; Ga 43: -0.31 2.09 1.22; Zn 69: -0.92 -1.24 -1.89; Ga 52: 1.67 1.27 -1.50; O 152: 0.18 2.57 -0.50; O 164: -2.08 -1.70 -0.44; In 18: 1.67 -2.19 -0.72; O 121: 0.98 1.43 2.33; Zn 64: -2.82 -0.31 0.80; In 5: -0.25 -0.08 3.28; O 117: -2.49 1.86 -1.13; O 83: -1.56 0.28 -3.01; O 148: 0.51 -1.97 2.74; O 110: 3.24 -1.38 0.36; O 80: 3.08 1.74 -0.44; O 78: 2.82 -0.06 -2.34; In 9: -0.96 2.61 -2.44; O 167: 0.88 -3.63 0.63; O 81: 1.03 2.20 -2.97; In 19: 1.57 -3.33 -3.31", "about_this_form": ["A wider search in r²SCAN has since found a lower form at this site and charge.", "In r²SCAN this form's highest filled level lies over the conduction edge or within 0.3 eV of it, so in a larger cell the band may take its electrons.", "Its H is bonded as at charge +1, and metals nearby trap the two further electrons. Except in Ga-rich films with no In, such forms nearly always lie over their site's form at +1 in HSE06, even with the Fermi level at the conduction edge."], "atoms": [{"line": "O 1s of atom 157", "is": "a hydroxyl's O", "neighbours_(and_how_many_O_each_metal_has)": "Ga at 1.97 Å (5 O), Zn at 2.08 Å (4 O), In at 2.32 Å (3 O); H at 0.987 Å", "from_the_defect_Å": 0.99, "in_the_perfect_film": "Ga at 1.85 Å (4 O), Zn at 1.92 Å (4 O), In at 2.10 Å (4 O)", "moved_from_there_Å": 0.28, "initial-state_shift_in_r²SCAN_eV": 1.19, "of_which_the_change_from_the_perfect_film_eV": 1.3, "shift_with_the_hole_eV": {"r²SCAN": 1.71, "LAK": 1.79, "HSE06": 1.7}}, {"line": "In 3d of atom 18", "is": "a metal with a share of the trapped electrons", "neighbours": "O at 2.06, 2.13 and 2.32 Å; nearest metal In at 2.83 Å", "from_the_defect_Å": 2.84, "in_the_perfect_film": "O at 2.02, 2.08, 2.10 and 2.12 Å; nearest metal Ga at 3.05 Å", "moved_from_there_Å": 2.59, "s_electrons_gained_in_r²SCAN": 0.19, "initial-state_shift_in_r²SCAN_eV": 0.15, "of_which_the_change_from_the_perfect_film_eV": 0.12, "shift_with_the_hole_eV": {"r²SCAN": -0.54, "LAK": -0.59, "HSE06": -0.58}}, {"line": "In 3d of atom 19", "is": "a metal with a share of the trapped electrons", "neighbours": "O at 2.17, 2.18, 2.20, 2.29 and 2.34 Å; nearest metal In at 2.83 Å", "from_the_defect_Å": 4.95, "in_the_perfect_film": "O at 2.06, 2.09, 2.16, 2.19 and 2.28 Å; nearest metal Ga at 3.05 Å", "moved_from_there_Å": 0.18, "s_electrons_gained_in_r²SCAN": 0.06, "initial-state_shift_in_r²SCAN_eV": 0.34, "of_which_the_change_from_the_perfect_film_eV": -0.2, "shift_with_the_hole_eV": {"r²SCAN": -0.17, "LAK": -0.22, "HSE06": -0.2}}], "other_atoms_within_4_Å": {"columns": "the atom (and its neighbours), its distance from the defect in Å, its initial-state shift in r²SCAN, and the change in that from the perfect film, in eV", "rows": ["O 138 (InGaZn) 1.94 -0.20 0.24", "Ga 43 (4 O) 2.44 -0.17 0.06", "Zn 69 (4 O) 2.44 0.34 0.45", "Ga 52 (5 O, was 4 O) 2.58 0.13 0.33", "O 152 (InGa2Zn, was InGaZn) 2.62 0.40 0.55", "O 164 (InZn2) 2.73 -0.56 0.06", "O 121 (In2Ga, was In3Ga) 2.90 -0.71 -0.72", "Zn 64 (3 O) 2.95 0.32 0.21", "In 5 (5 O, was 6 O) 3.29 0.16 -0.09", "O 117 (InGaZn) 3.31 0.16 0.18", "O 83 (InGa2Zn) 3.40 0.79 0.17", "O 148 (In2Ga) 3.41 -0.25 -0.54", "O 110 (In2Zn) 3.54 -0.08 0.26", "O 80 (InGa2) 3.57 -0.35 -0.33", "O 78 (InGa2) 3.66 0.04 -0.12", "In 9 (6 O) 3.70 0.79 0.28", "O 167 (In3, was In2Zn) 3.79 -0.29 -0.20", "O 81 (In2Ga) 3.84 0.03 -0.09"]}, "initial-state_shifts_in_r²SCAN_of_the_cell's_97_O_other_than_a_hydroxyl's": {"mean_change_from_the_perfect_film_of_the_12_within_4_Å_eV": -0.04, "greatest_eV": {"here": 0.9, "at_the_same_sites_in_the_perfect_film": 0.97}, "number_over_+0.8_eV": {"here": 2, "at_the_same_sites_in_the_perfect_film": 1}}, "rough_addition_to_the_shifts_beside_the_defect_if_it_were_alone,_with_no_background_or_free_carriers,_as_a_point_charge_in_the_film's_calculated_static_permittivity_eV": -0.21, "mean_seconds_for_one_hole_on_16_vCPUs,_with_the_last_two_starting_from_r²SCAN's_orbitals": {"the start in PBEsol": 243, "r²SCAN": 348, "LAK": 401, "HSE06": 2194}, "run_times": ["r²SCAN ground state, with core levels and field gradients, in VASP, 2 runs (168 to 169 atoms): 534 to 775 s each on 16 vCPUs (AMD EPYC, Intel Xeon).", "single points with a core hole in r²SCAN, then LAK, then HSE06, in VASP, 3 runs (169 atoms): 2,411 to 3,787 s each on 16 vCPUs (AMD EPYC, Intel Xeon).", "LAK ground state, with core levels and field gradients, in VASP (169 atoms): 452 s on 16 vCPUs (Intel Xeon).", "HSE06 ground state, with core levels and field gradients, in VASP (169 atoms): 2,682 s on 16 vCPUs (Intel Xeon)."]}